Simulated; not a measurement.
{"formula": "RbKPtP2", "space_group": "Cmcm", "property": "orbital make-up of the electronic states", "method": {"name": "r²SCAN+rVV10, with Löwdin's projections of the states", "program": "our DFT code", "known_error": "In our tests on 61 crystals, our DFT code and VASP agreed within 0.05 eV on a centre and 1 point on a share nine times in ten, but another choice of orbitals often changes a share by 10 to 60% of itself, and typically moves a centre by 0.1 eV, or by 0.3 for an early metal's d and 0.7 for a metal's p."}, "notes": ["Our DFT code projects the states on free atoms' orbitals, made orthogonal by Löwdin's method, and our own script averages over energy, so counts and shares are approximate.", "A shell's centre is the mean energy of the middle 80% of its filled states, over all its element's atoms, and its marks are the means around their 10% and 90% points. Its count includes its share of the bonds, so a formally empty shell has one too.", "Energies are from the valence-band top, and states are counted down to −12 eV, or −17 for Rb 4p, K 3p and P 3p. A shell may have gaps between its marks, so its centre is a mean and needn't be a level. Weight in a distant band can pull a mark far out, and the centre too.", "The shares of the highest filled and the lowest empty state are means over any states that are degenerate with them. Those within 0.3 eV can differ, since a flatter band nearby can outweigh that state.", "The rest of the states lies in shells that aren't named, such as most elements' outer s, or in no orbital, as between the atoms. Most metals' empty p shells aren't projected on, so their neighbours' counts and shares take in part of that weight.", "These states are calculated without spin–orbit coupling, which would split Pt 5d and Rb 4p."], "caution": "The crystal's structure or ground state is in some doubt; see the notes after the results.", "structure": {"cell": {"a": 6.199, "b": 14.765, "c": 5.973}, "sites": [["Rb", "4c", 0, 0.2095, 0.25], ["K", "4c", 0, 0.5703, 0.25], ["Pt", "4a", 0, 0, 0], ["P", "8g", 0.176, 0.8957, 0.25]], "relaxed_in": "r²SCAN+rVV10", "starting_structure": "a calculated one, made by putting other elements into a structure from the Materials Project or the Crystallography Open Database and relaxing it with the learned potential PET-OMat"}, "values": {"filled_shells": {"Rb 4p": {"electrons_per_atom": 6.0, "centre_eV": -12.6, "lower_mark_eV": -12.8, "upper_mark_eV": -12.4}, "K 3p": {"electrons_per_atom": 6.0, "centre_eV": -15.55, "lower_mark_eV": -15.7, "upper_mark_eV": -15.4}, "Pt 5d": {"electrons_per_atom": 9.0, "centre_eV": -3.35, "lower_mark_eV": -5.8, "upper_mark_eV": -1.4}, "P 3p": {"electrons_per_atom": 3.9, "centre_eV": -3.6, "lower_mark_eV": -7.6, "upper_mark_eV": -1.2}}, "shares_within_0.3_eV_of_the_valence_band_top_percent": {"Pt 5d": 71, "P 3p": 18, "the rest": 10}, "shares_within_0.3_eV_of_the_conduction_band_bottom_percent": {"P 3p": 66, "Pt 5d": 10, "the rest": 25}, "shares_of_the_highest_filled_state_percent": {"Pt 5d": 75, "P 3p": 18, "the rest": 7}, "shares_of_the_lowest_empty_state_percent": {"P 3p": 70, "Pt 5d": 8, "the rest": 22}}, "ground_state": {"method": "r²SCAN+rVV10", "program": "our DFT code", "energy_above_hull_meV_per_atom": 32, "magnetic_order": "none"}, "notes_on_the_results": {"notes": ["The highest energy at which Rb 4p holds most of the states is −12.29 eV, and the next band begins 2.55 eV above that. The highest energy at which K 3p holds most of the states is −15.39 eV, and the next band begins 1.05 eV above that.", "The remaining notes are on the crystal's structure and ground state.", "At its size, the gap in r²SCAN+rVV10 is typically 20 to 40% too narrow, by our tests, and can be under half the real one."]}, "run_times": {"this_property": ["Our DFT code, r²SCAN+rVV10 single point with density of states (10 atoms, 5×5×5 k-mesh, 10×10×10 k-mesh for the density of states): 19 s on 16 vCPUs (AMD EPYC)."]}}